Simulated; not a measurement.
{"material": "InP/Cd₀.₀₆₂₅Mg₀.₉₃₇₅Se on InP(110)", "family": "junctions between semiconductors of different families", "design": {"substrate": "InP", "face": "110", "first": "InP", "second": "Cd0.0625Mg0.9375Se"}, "junction": "InP/Cd₀.₀₆₂₅Mg₀.₉₃₇₅Se on InP(110)", "substrate": "InP", "face": "110", "method": "VASP. Each layer is strained to the substrate's lattice and relaxed in r²SCAN+rVV10. Its band edges are HSE06's, plus the shift that spin–orbit coupling gives the valence edge in r²SCAN. A superlattice of the two, relaxed in r²SCAN, lines them up. An alloy's conduction edge is the centre of its lowest unfolded valley. Its valence edge comes from the centre of its cell's three top levels, split again by the standard three-band formula, with its parents' calculated splitting under this strain and the cell's own strength of spin–orbit coupling.", "check_against_measurements": {"summary": "Against 14 measured junctions between families, the barrier for holes missed by 0.38 eV on average and by up to 0.75. Ten have germanium or its tin alloy as one side, six of them from one laboratory, and all ten steps came out too large in size. Only two join a III–V to a II–VI, and both came out about 0.2 eV too small. The other two, with silicon and copper chloride, came out 0.6 eV too small, and silicon-rich layers were left out of these rules after that was seen. Ten were measured on (001), where the offset depends on the interface's make-up, and all were calculated on (110). Barriers for electrons missed by 0.34 on average, their changes were no better than predicting none, and the gaps weren't scored.", "properties": {"barrier for holes": {"bar": "missed, with values 0.38 eV off on average against a bar of 0.34, though its error in a change is 0.17 where predicting no change has 0.49", "least_change_taken_as_resolved": "0.65 eV"}}, "failed": {"barrier for electrons": "an error in a change of 0.34 eV, against a bar of 0.17 and 0.33 for predicting no change"}}, "limits": "The atoms are at rest and the interfaces abrupt. Each layer is taken as coherent and uniform, whether or not it could be grown so. This method's gaps are mostly too small, by up to about 0.3 eV in cubic III–V compounds, 0.5 in cubic II–VI ones and 0.9 in ZnO, so it can close a narrow gap that is really open. Real interfaces between families mix and dope each other, which is left out. Against the centre of the top levels in cells of 256 atoms, in r²SCAN without spin–orbit coupling, an alloy's valence edge was mostly within 0.04 eV, but up to 0.12 too low in alloys of very unlike anions, whose highest, partly localised level lay up to 0.18 above it. The small cell also mixes the valleys, so the conduction edge can lie 0.3 eV above the cell's lowest level, and is then uncertain by about 0.1.", "definition": "A barrier is the step in energy that a carrier meets in passing from the first layer into the second, as the mean of the superlattice's two interfaces. For electrons it is the second layer's conduction edge less the first's, and for holes the first layer's valence edge less the second's.", "barriers_eV": {"HSE06": {"electrons": 0.675, "holes": 1.348}, "HSE06 with spin–orbit coupling": {"electrons": 0.675, "holes": 1.271}}, "alignment_as_calculated": "of type I, with both carriers in the first layer", "first_layer": {"material": "InP", "cell": "four atoms", "unstrained_a_by_Vegards_law_A": 5.885, "mean_strain_in_plane_percent": 0.0, "strain_along_growth_axis_percent": -0.0, "mean_tensile_stress_in_plane_GPa": -0.0, "mean_bond_lengths_A": {"In–P": 2.548}, "band_gap_eV": {"HSE06": 1.411, "HSE06 with spin–orbit coupling": 1.384}, "HSE06_valleys_above_conduction_edge_eV": {"Γ": [0.0], "L": [0.81, 0.81, 0.81, 0.81], "X": [0.97, 0.97, 0.97], "Δ": [1.04, 1.04, 1.04]}, "r2SCAN_splitting_of_top_two_valence_bands_eV": 0.0, "structure_before_relaxing": {"cell_A": [[4.161, 0.0, 0.0], [0.0, 5.885, 0.0], [0.0, 0.0, 4.161]], "symbols": ["In", "P", "In", "P"], "positions_A": [[0.0, 0.0, 1.04], [0.0, 1.471, 3.121], [2.081, 2.942, 3.121], [2.081, 4.414, 1.04]]}, "structure_after_relaxing": {"cell_A": [[4.161, 0.0, 0.0], [0.0, 5.885, 0.0], [0.0, 0.0, 4.161]], "symbols": ["In", "P", "In", "P"], "positions_A": [[0.0, 0.0, 1.04], [0.0, 1.471, 3.121], [2.081, 2.942, 3.121], [2.081, 4.414, 1.04]]}}, "second_layer": {"material": "Cd0.0625Mg0.9375Se", "cell": "one special quasirandom structure of 32 atoms", "unstrained_a_by_Vegards_law_A": 5.945, "mean_strain_in_plane_percent": -1.01, "strain_along_growth_axis_percent": 1.01, "mean_tensile_stress_in_plane_GPa": -0.8, "mean_bond_lengths_A": {"Cd–Se": 2.637, "Mg–Se": 2.561}, "band_gap_eV": {"HSE06": 3.435, "HSE06 with spin–orbit coupling": 3.33}, "HSE06_valleys_above_conduction_edge_eV": {"Γ": [0.0], "X": [0.77, 0.77, 0.74], "Δ": [0.96, 0.96, 0.93], "L": [1.67, 1.67, 1.57, 1.57]}, "splitting_of_top_two_valence_bands_from_its_parents_under_this_strain_eV": 0.06, "small_cells_own_highest_level_above_the_valence_edge_eV": 0.005, "structure_before_relaxing": {"cell_A": [[8.323, 0.0, 0.0], [0.0, 11.77, 0.0], [0.0, 0.0, 8.459]], "symbols": ["Cd", "Se", "Mg", "Se", "Mg", "Se", "Mg", "Se", "Mg", "Se", "Mg", "Se", "Mg", "Se", "Mg", "Se", "Mg", "Se", "Mg", "Se", "Mg", "Se", "Mg", "Se", "Mg", "Se", "Mg", "Se", "Mg", "Se", "Mg", "Se"], "positions_A": [[0.0, 0.0, 1.057], [0.0, 1.471, 3.172], [2.081, 2.942, 3.172], [2.081, 4.414, 1.057], [0.0, 0.0, 5.287], [0.0, 1.471, 7.401], [2.081, 2.942, 7.401], [2.081, 4.414, 5.287], [0.0, 5.885, 1.057], [0.0, 7.356, 3.172], [2.081, 8.828, 3.172], [2.081, 10.299, 1.057], [0.0, 5.885, 5.287], [0.0, 7.356, 7.401], [2.081, 8.828, 7.401], [2.081, 10.299, 5.287], [4.161, 0.0, 1.057], [4.161, 1.471, 3.172], [6.242, 2.942, 3.172], [6.242, 4.414, 1.057], [4.161, 0.0, 5.287], [4.161, 1.471, 7.401], [6.242, 2.942, 7.401], [6.242, 4.414, 5.287], [4.161, 5.885, 1.057], [4.161, 7.356, 3.172], [6.242, 8.828, 3.172], [6.242, 10.299, 1.057], [4.161, 5.885, 5.287], [4.161, 7.356, 7.401], [6.242, 8.828, 7.401], [6.242, 10.299, 5.287]]}, "structure_after_relaxing": {"cell_A": [[8.323, 0.0, 0.0], [0.0, 11.77, 0.0], [0.0, 0.0, 8.492]], "symbols": ["Cd", "Se", "Mg", "Se", "Mg", "Se", "Mg", "Se", "Mg", "Se", "Mg", "Se", "Mg", "Se", "Mg", "Se", "Mg", "Se", "Mg", "Se", "Mg", "Se", "Mg", "Se", "Mg", "Se", "Mg", "Se", "Mg", "Se", "Mg", "Se"], "positions_A": [[0.0, 0.02, 1.053], [-0.0, 1.505, 3.234], [2.09, 2.971, 3.195], [2.08, 4.402, 1.062], [0.0, -0.02, 5.29], [0.0, 1.492, 7.357], [2.084, 2.957, 7.43], [2.084, 4.416, 5.315], [-0.0, 5.9, 1.073], [0.0, 7.343, 3.191], [2.083, 8.826, 3.174], [2.136, 10.245, 1.05], [-0.0, 5.905, 5.321], [-0.0, 7.345, 7.44], [2.082, 8.826, 7.414], [2.089, 10.278, 5.295], [4.161, 0.026, 1.074], [4.161, 1.465, 3.195], [6.233, 2.971, 3.195], [6.243, 4.402, 1.062], [4.161, 0.02, 5.32], [4.161, 1.461, 7.44], [6.239, 2.957, 7.43], [6.239, 4.416, 5.315], [4.161, 5.899, 1.073], [4.161, 7.335, 3.192], [6.24, 8.825, 3.173], [6.187, 10.245, 1.05], [4.161, 5.906, 5.32], [4.161, 7.337, 7.437], [6.24, 8.826, 7.414], [6.234, 10.278, 5.295]]}}, "superlattice_before_relaxing": {"cell_A": [[8.323, 0.0, 0.0], [0.0, 11.77, 0.0], [0.0, 0.0, 33.63]], "symbols": ["In", "P", "In", "P", "In", "P", "In", "P", "In", "P", "In", "P", "In", "P", "In", "P", "In", "P", "In", "P", "In", "P", "In", "P", "In", "P", "In", "P", "In", "P", "In", "P", "In", "P", "In", "P", "In", "P", "In", "P", "In", "P", "In", "P", "In", "P", "In", "P", "In", "P", "In", "P", "In", "P", "In", "P", "In", "P", "In", "P", "In", "P", "In", "P", "Cd", "Se", "Mg", "Se", "Mg", "Se", "Mg", "Se", "Mg", "Se", "Mg", "Se", "Mg", "Se", "Mg", "Se", "Mg", "Se", "Mg", "Se", "Mg", "Se", "Mg", "Se", "Mg", "Se", "Mg", "Se", "Mg", "Se", "Mg", "Se", "Cd", "Se", "Mg", "Se", "Mg", "Se", "Mg", "Se", "Mg", "Se", "Mg", "Se", "Mg", "Se", "Mg", "Se", "Mg", "Se", "Mg", "Se", "Mg", "Se", "Mg", "Se", "Mg", "Se", "Mg", "Se", "Mg", "Se", "Mg", "Se"], "positions_A": [[0.0, 0.0, 1.04], [0.0, 1.471, 3.121], [2.081, 2.942, 3.121], [2.081, 4.414, 1.04], [0.0, 0.0, 5.202], [0.0, 1.471, 7.282], [2.081, 2.942, 7.282], [2.081, 4.414, 5.202], [0.0, 0.0, 9.363], [0.0, 1.471, 11.444], [2.081, 2.942, 11.444], [2.081, 4.414, 9.363], [0.0, 0.0, 13.524], [0.0, 1.471, 15.605], [2.081, 2.942, 15.605], [2.081, 4.414, 13.524], [0.0, 5.885, 1.04], [0.0, 7.356, 3.121], [2.081, 8.828, 3.121], [2.081, 10.299, 1.04], [0.0, 5.885, 5.202], [0.0, 7.356, 7.282], [2.081, 8.828, 7.282], [2.081, 10.299, 5.202], [0.0, 5.885, 9.363], [0.0, 7.356, 11.444], [2.081, 8.828, 11.444], [2.081, 10.299, 9.363], [0.0, 5.885, 13.524], [0.0, 7.356, 15.605], [2.081, 8.828, 15.605], [2.081, 10.299, 13.524], [4.161, 0.0, 1.04], [4.161, 1.471, 3.121], [6.242, 2.942, 3.121], [6.242, 4.414, 1.04], [4.161, 0.0, 5.202], [4.161, 1.471, 7.282], [6.242, 2.942, 7.282], [6.242, 4.414, 5.202], [4.161, 0.0, 9.363], [4.161, 1.471, 11.444], [6.242, 2.942, 11.444], [6.242, 4.414, 9.363], [4.161, 0.0, 13.524], [4.161, 1.471, 15.605], [6.242, 2.942, 15.605], [6.242, 4.414, 13.524], [4.161, 5.885, 1.04], [4.161, 7.356, 3.121], [6.242, 8.828, 3.121], [6.242, 10.299, 1.04], [4.161, 5.885, 5.202], [4.161, 7.356, 7.282], [6.242, 8.828, 7.282], [6.242, 10.299, 5.202], [4.161, 5.885, 9.363], [4.161, 7.356, 11.444], [6.242, 8.828, 11.444], [6.242, 10.299, 9.363], [4.161, 5.885, 13.524], [4.161, 7.356, 15.605], [6.242, 8.828, 15.605], [6.242, 10.299, 13.524], [0.0, 0.02, 17.698], [8.323, 1.505, 19.879], [2.09, 2.971, 19.84], [2.08, 4.402, 17.707], [0.0, 11.75, 21.935], [0.0, 1.492, 24.002], [2.084, 2.957, 24.075], [2.084, 4.416, 21.96], [8.323, 5.9, 17.719], [0.0, 7.343, 19.836], [2.083, 8.826, 19.819], [2.136, 10.245, 17.695], [8.323, 5.905, 21.966], [8.323, 7.345, 24.085], [2.082, 8.826, 24.059], [2.089, 10.278, 21.94], [4.161, 0.026, 17.72], [4.161, 1.465, 19.84], [6.233, 2.971, 19.84], [6.243, 4.402, 17.707], [4.161, 0.02, 21.965], [4.161, 1.461, 24.085], [6.239, 2.957, 24.075], [6.239, 4.416, 21.96], [4.161, 5.899, 17.718], [4.161, 7.335, 19.837], [6.24, 8.825, 19.819], [6.187, 10.245, 17.695], [4.161, 5.906, 21.965], [4.161, 7.337, 24.082], [6.24, 8.826, 24.059], [6.234, 10.278, 21.94], [0.0, 0.02, 26.19], [8.323, 1.505, 28.372], [2.09, 2.971, 28.332], [2.08, 4.402, 26.199], [0.0, 11.75, 30.427], [0.0, 1.492, 32.494], [2.084, 2.957, 32.567], [2.084, 4.416, 30.452], [8.323, 5.9, 26.211], [0.0, 7.343, 28.328], [2.083, 8.826, 28.311], [2.136, 10.245, 26.188], [8.323, 5.905, 30.458], [8.323, 7.345, 32.577], [2.082, 8.826, 32.551], [2.089, 10.278, 30.432], [4.161, 0.026, 26.212], [4.161, 1.465, 28.332], [6.233, 2.971, 28.333], [6.243, 4.402, 26.199], [4.161, 0.02, 30.457], [4.161, 1.461, 32.577], [6.239, 2.957, 32.567], [6.239, 4.416, 30.452], [4.161, 5.899, 26.21], [4.161, 7.335, 28.329], [6.24, 8.825, 28.311], [6.187, 10.245, 26.188], [4.161, 5.906, 30.457], [4.161, 7.337, 32.574], [6.24, 8.826, 32.551], [6.234, 10.278, 30.432]]}, "superlattice_after_relaxing": {"cell_A": [[8.323, 0.0, 0.0], [0.0, 11.77, 0.0], [0.0, 0.0, 33.63]], "symbols": ["In", "P", "In", "P", "In", "P", "In", "P", "In", "P", "In", "P", "In", "P", "In", "P", "In", "P", "In", "P", "In", "P", "In", "P", "In", "P", "In", "P", "In", "P", "In", "P", "In", "P", "In", "P", "In", "P", "In", "P", "In", "P", "In", "P", "In", "P", "In", "P", "In", "P", "In", "P", "In", "P", "In", "P", "In", "P", "In", "P", "In", "P", "In", "P", "Cd", "Se", "Mg", "Se", "Mg", "Se", "Mg", "Se", "Mg", "Se", "Mg", "Se", "Mg", "Se", "Mg", "Se", "Mg", "Se", "Mg", "Se", "Mg", "Se", "Mg", "Se", "Mg", "Se", "Mg", "Se", "Mg", "Se", "Mg", "Se", "Cd", "Se", "Mg", "Se", "Mg", "Se", "Mg", "Se", "Mg", "Se", "Mg", "Se", "Mg", "Se", "Mg", "Se", "Mg", "Se", "Mg", "Se", "Mg", "Se", "Mg", "Se", "Mg", "Se", "Mg", "Se", "Mg", "Se", "Mg", "Se"], "positions_A": [[-0.0, -0.051, 1.133], [-0.0, 1.531, 3.114], [2.081, 3.006, 3.088], [2.081, 4.41, 0.97], [-0.0, 0.049, 5.193], [-0.0, 1.521, 7.273], [2.081, 2.993, 7.273], [2.081, 4.46, 5.187], [0.0, 0.05, 9.354], [-0.0, 1.516, 11.439], [2.081, 2.991, 11.44], [2.081, 4.462, 9.358], [0.0, 0.051, 13.528], [0.0, 1.519, 15.601], [2.102, 2.915, 15.509], [2.083, 4.479, 13.515], [-0.0, 5.835, 1.127], [-0.0, 7.414, 3.112], [2.081, 8.89, 3.087], [2.08, 10.296, 0.971], [-0.0, 5.935, 5.194], [-0.0, 7.404, 7.279], [2.081, 8.877, 7.273], [2.081, 10.344, 5.187], [-0.0, 5.936, 9.365], [0.0, 7.405, 11.451], [2.08, 8.881, 11.443], [2.08, 10.348, 9.358], [0.0, 5.952, 13.553], [0.0, 7.349, 15.675], [2.085, 8.769, 15.518], [2.083, 10.353, 13.533], [4.161, -0.05, 1.126], [4.161, 1.529, 3.112], [6.242, 3.006, 3.088], [6.242, 4.41, 0.97], [4.161, 0.05, 5.194], [4.161, 1.52, 7.278], [6.242, 2.993, 7.273], [6.242, 4.46, 5.187], [4.161, 0.05, 9.363], [4.161, 1.515, 11.452], [6.242, 2.991, 11.44], [6.242, 4.462, 9.358], [4.161, 0.063, 13.554], [4.161, 1.465, 15.676], [6.221, 2.915, 15.509], [6.24, 4.479, 13.515], [4.161, 5.834, 1.128], [4.161, 7.414, 3.112], [6.242, 8.89, 3.087], [6.242, 10.296, 0.971], [4.161, 5.935, 5.193], [4.161, 7.404, 7.276], [6.242, 8.877, 7.273], [6.242, 10.344, 5.187], [4.161, 5.936, 9.36], [4.161, 7.408, 11.443], [6.242, 8.881, 11.443], [6.242, 10.348, 9.358], [4.161, 5.953, 13.538], [4.161, 7.338, 15.664], [6.238, 8.769, 15.518], [6.24, 10.353, 13.533], [0.0, 0.07, 17.653], [8.323, 1.46, 19.92], [2.089, 2.911, 19.87], [2.081, 4.384, 17.757], [0.0, 11.72, 21.972], [0.0, 1.469, 24.029], [2.092, 2.926, 24.08], [2.085, 4.375, 21.97], [8.323, 5.897, 17.717], [0.0, 7.296, 19.87], [2.082, 8.773, 19.87], [2.123, 10.231, 17.761], [8.323, 5.85, 21.98], [8.323, 7.306, 24.089], [2.085, 8.783, 24.072], [2.084, 10.244, 21.969], [4.161, 0.017, 17.723], [4.161, 1.419, 19.871], [6.234, 2.911, 19.87], [6.242, 4.384, 17.757], [4.161, -0.033, 21.979], [4.161, 1.426, 24.087], [6.231, 2.926, 24.08], [6.237, 4.375, 21.97], [4.161, 5.898, 17.715], [4.161, 7.292, 19.868], [6.241, 8.773, 19.87], [6.2, 10.231, 17.761], [4.161, 5.854, 21.977], [4.161, 7.296, 24.087], [6.238, 8.783, 24.072], [6.238, 10.244, 21.969], [0.0, -0.022, 26.208], [8.323, 1.473, 28.388], [2.092, 2.928, 28.314], [2.081, 4.368, 26.197], [0.0, 11.718, 30.437], [0.0, 1.441, 32.53], [2.079, 2.952, 32.564], [2.083, 4.369, 30.425], [8.323, 5.855, 26.201], [-0.0, 7.302, 28.317], [2.085, 8.778, 28.316], [2.139, 10.202, 26.197], [8.323, 5.843, 30.423], [8.323, 7.332, 32.521], [2.08, 8.842, 32.562], [2.083, 10.244, 30.413], [4.161, -0.018, 26.201], [4.161, 1.428, 28.314], [6.23, 2.928, 28.314], [6.242, 4.368, 26.197], [4.161, -0.041, 30.415], [4.161, 1.442, 32.517], [6.243, 2.952, 32.564], [6.24, 4.369, 30.425], [4.161, 5.854, 26.203], [4.161, 7.289, 28.325], [6.237, 8.778, 28.316], [6.184, 10.202, 26.197], [4.161, 5.844, 30.434], [4.161, 7.335, 32.528], [6.242, 8.842, 32.562], [6.24, 10.244, 30.413]]}, "run_times": ["r²SCAN+rVV10 relaxation of a strained layer in VASP, 2 runs (4 to 32 atoms): 53 to 4,980 s each on 16 vCPUs (AMD EPYC, Intel Xeon).", "r²SCAN and HSE06 levels of a strained layer in VASP, 2 runs (4 to 32 atoms): 90 to 1,708 s each on 16 vCPUs (AMD EPYC, Intel Xeon).", "r²SCAN levels of a strained layer, without and with spin–orbit coupling, in VASP, 2 runs (4 to 32 atoms): 52 to 545 s each on 16 vCPUs (Intel Xeon).", "r²SCAN relaxation of the superlattice in VASP (128 atoms): 2,519 s on 60 vCPUs (AMD EPYC)."]}